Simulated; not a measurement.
{"formula": "MgPdZn2Ga", "space_group": "Cmcm", "property": "plasma frequency and Fermi velocity", "method": {"name": "r²SCAN", "program": "The DFT code and BoltzTraP2 26.3.1", "known_error": "In our tests on 28 metals, its plasma frequencies missed the measured ones by 13% in the median and were mostly too high, most of all in the magnets Fe and FeSn, at 1.7 and 2.6 times the measured."}, "notes": ["BoltzTraP2 interpolated the bands from 1462 irreducible k-points. The sums over the Fermi surface are at 300 K, without spin–orbit coupling. The plasma frequency is Drude's, unscreened. All electrons are taken to have one mean free path λ, which isn't calculated. Correlations that make electrons heavier are left out."], "structure": {"cell": {"a": 4.295, "b": 9.413, "c": 7.922}, "sites": [["Mg", "4c", 0, 0.4439, 0.25], ["Pd", "4c", 0, 0.1566, 0.25], ["Zn", "8f", 0, 0.2844, 0.5762], ["Ga", "4a", 0, 0, 0]], "relaxed_in": "r²SCAN", "starting_structure": "a calculated one from the Alexandria database"}, "values": {"plasma_frequency_eV": 6.22, "rms_fermi_velocity_1e5_m_per_s": 10.3, "resistivity_times_mean_free_path_1e-16_ohm_m2": 13.5, "lowest_plasma_frequency_eV": 5.65, "highest_plasma_frequency_eV": 6.58, "resistivity_times_mean_free_path_along_best_axis_1e-16_ohm_m2": 11.8, "resistivity_times_mean_free_path_along_worst_axis_1e-16_ohm_m2": 16.5}, "ground_state": {"method": "r²SCAN", "program": "dft", "energy_above_hull_meV_per_atom": 32, "magnetic_order": "none"}, "notes_on_the_results": {"notes": ["The plasma frequency is 6.58 eV along a, 6.41 along c and 5.65 along b, with a root mean square of 6.22. On their own k-mesh, these sums have 0.22 states per eV and atom at the Fermi level.", "The resistivity times λ is 11.8 × 10⁻¹⁶ Ω m² along a, 13.1 along c and 16.5 along b, with a harmonic mean of 13.5."]}, "run_times": {"this_property": ["r²SCAN single point with band energies, 7 runs (10 atoms, 320 k-points): from 10 s (bands at 90 k-points) to 31 s (bands at 1,462 k-points) on 16 vCPUs (AMD EPYC), summing to 2.0 min.", "BoltzTraP2, band interpolation and Boltzmann transport, 4 runs (10 atoms, 6 bands): from 9 s (571 irreducible k-points) to 17 s (1,462 irreducible k-points) on 4 vCPUs (AMD EPYC), summing to 49 s.", "Together these used 35 vCPU-minutes."]}}